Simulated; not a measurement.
{"formula": "SrPd3Ag9", "space_group": "C2/m", "property": "electric field gradients and quadrupole couplings", "method": {"name": "r²SCAN", "program": "our DFT code", "known_error": "In our tests on 74 crystals, 83 quadrupole couplings of various elements lay typically 10% from the measured ones, and within 25% four times in five, though small ones can be far off."}, "notes": ["The gradients are for atoms at rest. Vzz is the tensor's principal value of largest size. A coupling is the size of eQVzz/h, for the isotope's tabulated quadrupole moment Q (Stone, IAEA, INDC(NDS)-0833, 2021). A site's number counts its element's sites in the structure's order."], "caution": "Some of these results are doubtful; see the notes after them.", "values": {"sites": {"Sr": {"Vzz_1e21_V_per_m2": 1.28, "asymmetry": 0.81, "isotope": "87Sr", "quadrupole_coupling_size_MHz": 9.45, "highest_NQR_line_MHz": 1.49}, "Pd1": {"Vzz_1e21_V_per_m2": 5.43, "asymmetry": 0.62, "Vzz_axis": "along c", "isotope": "105Pd", "quadrupole_coupling_size_MHz": 86.6, "highest_NQR_line_MHz": 24.4}, "Pd2": {"Vzz_1e21_V_per_m2": -5.3, "asymmetry": 0.85, "Vzz_axis": "at 47° to its shortest bond (to Ag)", "isotope": "105Pd", "quadrupole_coupling_size_MHz": 84.6, "highest_NQR_line_MHz": 22.9}, "Ag1": {"Vzz_1e21_V_per_m2": -8.37, "asymmetry": 0.54}, "Ag2": {"Vzz_1e21_V_per_m2": -8.97, "asymmetry": 0.21}, "Ag3": {"Vzz_1e21_V_per_m2": -6.05, "asymmetry": 0.98}}}, "structure": {"cell": {"a": 5.472, "b": 13.243, "c": 7.16, "beta": 111.38}, "sites": [["Sr", "2a", 0, 0, 0], ["Pd", "2c", 0, 0, 0.5], ["Pd", "4e", 0.25, 0.25, 0], ["Ag", "2d", 0, 0.5, 0.5], ["Ag", "8j", 0.1102, 0.3886, 0.2213], ["Ag", "8j", 0.1607, 0.1772, 0.3481]], "relaxed_in": "r²SCAN", "starting_structure": "a calculated one from the Alexandria database"}, "ground_state": {"method": "r²SCAN", "program": "our DFT code", "energy_above_hull_meV_per_atom": 23, "magnetic_order": "none"}, "notes_on_the_results": {"notes": ["By Löwdin's projections, Pd1's d orbitals hold 9.55 electrons, and dxy + dx²−y² − (dxz + dyz)/2 − dz² is −0.02, with z along the axis of Vzz; Pd2's d orbitals hold 9.52 electrons, and dxy + dx²−y² − (dxz + dyz)/2 − dz² is +0.04, with z along the axis of Vzz. These counts move charge from anions to cations, so they compare only between sites with like neighbours, and to about 0.03 electron. A positive imbalance makes Vzz more positive, but uneven p orbitals, which aren't counted, often outweigh it.", "The gradient at Pd1 and Pd2 is what is left of large parts that cancel. In our repeats of gradients over 0.3 × 10²¹ V/m² that passed our other checks, our DFT code's and VASP's sizes differed by over a quarter at 3 of 36 sites of Pd and 12 of 55 of Pt.", "At Sr, Ag1, Ag2 and Ag3, a coarser mesh of k-points may change the gradient by up to a quarter, or by 0.04 × 10²¹ V/m² where it is small.", "Where the asymmetry is near 1, Vzz's sign and axis say little."]}, "run_times": {"this_property": ["Our DFT code, r²SCAN single point with electric field gradients, 2 runs (13 atoms): 22 s (420 k-points) and 39 s (864 k-points) on 16 vCPUs (AMD EPYC).", "Our DFT code, r²SCAN single point (13 atoms, 420 k-points): 40 s on 16 vCPUs (Intel Xeon).", "Together these used 27 vCPU-minutes."]}}